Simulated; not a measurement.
{"formula": "Cu6AlSn", "space_group": "P-6m2", "property": "orbital make-up of the electronic states", "method": {"name": "r²SCAN, with Löwdin's projections of the states", "program": "our DFT code", "known_error": "In our tests on 61 crystals, our DFT code and VASP agreed within 0.05 eV on a centre and 1 point on a share nine times in ten, but another choice of orbitals often changes a share by 10 to 60% of itself, and typically moves a centre by 0.1 eV, or by 0.3 for an early metal's d and 0.7 for a metal's p."}, "notes": ["Our DFT code projects the states on free atoms' orbitals, made orthogonal by Löwdin's method, and our own script averages over energy, so counts and shares are approximate.", "A shell's centre is the mean energy of the middle 80% of its filled states, over all its element's atoms, and its marks are the means around their 10% and 90% points. Its count includes its share of the bonds, so a formally empty shell has one too.", "Energies are from the Fermi level, and states are counted down to −12 eV, or −17 for Al 3p, Sn 5s and Sn 5p. A shell may have gaps between its marks, so its centre is a mean and needn't be a level. Weight in a distant band can pull a mark far out, and the centre too.", "Densities of states are of both spins, and are converged to about 5%, except beside narrow peaks and in dips. Those at the Fermi level are averaged over about 0.1 eV, so beside a steep edge they take in its tail.", "The rest of the states lies in shells that aren't named, such as most elements' outer s, or in no orbital, as between the atoms. Most metals' empty p shells aren't projected on, so their neighbours' counts and shares take in part of that weight.", "These states are calculated without spin–orbit coupling, which would split Sn 5p.", "The remaining notes are on the crystal's structure and ground state.", "r²SCAN puts grey tin, the reference for Sn, about 0.1 eV per atom too far below white tin, the metal (against the real difference in Mehl et al., arXiv:2010.07168). So a metal's formation energy can be about 0.1 eV too high for each Sn atom, as our fit to measured intermetallics also finds, with a wide scatter. That changes its energy above the hull only where elemental Sn is a competing phase."], "structure": {"cell": {"a": 5.338, "c": 4.235}, "sites": [["Cu", "3j", 0.5096, 0.4904, 0], ["Cu", "3k", 0.833, 0.167, 0.5], ["Al", "1a", 0, 0, 0], ["Sn", "1d", "1/3", "2/3", 0.5]], "relaxed_in": "r²SCAN", "starting_structure": "a calculated one from the Alexandria database"}, "values": {"filled_shells": {"Cu 3d": {"electrons_per_atom": 9.8, "centre_eV": -3.42, "lower_mark_eV": -4.7, "upper_mark_eV": -2.3}, "Al 3p": {"electrons_per_atom": 2.8, "centre_eV": -3.73, "lower_mark_eV": -7.7, "upper_mark_eV": -0.5}, "Sn 5s": {"electrons_per_atom": 1.5, "centre_eV": -8.34, "lower_mark_eV": -10.8, "upper_mark_eV": -1.8}, "Sn 5p": {"electrons_per_atom": 3.3, "centre_eV": -4.29, "lower_mark_eV": -7.6, "upper_mark_eV": -0.8}}, "states_at_the_fermi_level_per_eV_per_atom": 0.29, "mean_states_per_eV_per_atom_in_ranges_from_the_fermi_level": {"−1.5 to 0 eV": 0.35, "−0.3 to 0 eV": 0.32, "0 to 0.3 eV": 0.27, "0 to 1.5 eV": 0.22}, "shares_at_the_fermi_level_percent": {"Cu 3d": 26, "Al 3p": 21, "Sn 5p": 18, "Sn 5s": 4, "the rest": 31}, "states_at_the_fermi_level_per_eV_per_atom_of_its_element": {"Cu 3d": 0.099, "Al 3p": 0.49, "Sn 5s": 0.082, "Sn 5p": 0.42}}, "ground_state": {"method": "r²SCAN", "program": "our DFT code", "energy_above_hull_meV_per_atom": 45, "magnetic_order": "none"}, "notes_on_the_results": {"notes": ["Within 1.5 eV of the Fermi level the density of states, per eV and atom and averaged over about 0.1 eV, is highest (0.50) at the lower end of that range. Within 1.5 eV of the Fermi level it is lowest (0.17) at +1.35 eV.", "The remaining notes are on the crystal's structure and ground state.", "The crystal's relaxation began in space group Amm2 with 8 atoms in the primitive cell, and ended within 0.03 Å of the higher symmetry of space group P-6m2."]}, "run_times": {"this_property": ["Our DFT code, r²SCAN single point with density of states (8 atoms, 576 k-points, 3,136-point k-mesh for the density of states): 50 s on 16 vCPUs (AMD EPYC)."]}}